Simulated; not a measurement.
{"formula": "BPO4", "space_group": "I-4", "property": "point defect", "of": {"defect": "interstitial H"}, "method": {"name": "HSE06 supercell at one k-point, with the atoms held where r²SCAN left them after a search in PBEsol, and corrected for its size", "program": "VASP 6.6.1, with our DFT code for the band gap and the permittivities, and pydefect 0.10.1 for the correction", "known_error": "Hydrogen's levels were 0.09 eV from measured ones on average in eight semiconductors, though in wide gaps it came out deep where a shallow state is also seen."}, "notes": ["Charges from +1 to −1 were calculated, in a supercell of 78 atoms whose images lie 9.7 Å apart. There, at one mean-value k-point, away from Γ, VASP relaxed ten defect structures with PBEsol, and then, with r²SCAN, the best at each charge that the defect held. A relaxation stops, often at its first step in the second functional, once it is predicted to gain under 4 meV more in the first or 8 meV in the second, and that gain is counted. One that runs out of steps may have up to 50 meV left. The size correction (after Kumagai and Oba) uses a static permittivity of 4.6 to 5.1 by axis.", "Only its likeliest places were calculated, so a lower one may have been missed. Only the nearest neighbours are listed, so longer bonds may be left out.", "The remaining notes are on the crystal's structure and ground state.", "The gap in r²SCAN is typically 20 to 30% too narrow, by our tests."], "caution": "Some of these results are doubtful; see the notes after them.", "structure": {"cell": {"a": 4.351, "c": 6.66}, "sites": [["B", "2a", 0, 0, 0], ["P", "2c", 0, 0.5, 0.25], ["O", "8g", 0.1387, 0.2414, 0.1231]], "relaxed_in": "r²SCAN", "starting_structure": "a measured one from the Crystallography Open Database"}, "values": {"host_band_gap_eV": 9.52, "stable_charges": [1, -1], "transition_levels": [{"charges": "+1/-1", "above_valence_band_eV": 5.41, "below_conduction_band_eV": 4.11}]}, "ground_state": {"method": "r²SCAN", "program": "our DFT code", "energy_above_hull_meV_per_atom": 0, "magnetic_order": "none"}, "notes_on_the_results": {"notes": ["VASP then ran HSE06 on three of the defect's structures and on the perfect cell, with the atoms held. Those are the states that were stable in r²SCAN or might become so, and the hybrid hasn't tested any other charge. The valence-band top is the perfect cell's highest level, moved by r²SCAN's step from its k-point to the true top, and the gap of 9.5 eV is HSE06's by our DFT code.", "As the Fermi level rises through the gap, the defect's charge goes from +1 to −1. (+1/−1) lies 5.41 eV above the valence-band top and 4.11 eV below the conduction-band bottom. It takes more than one electron at once (negative U), and there the charge 0 lies 0.58 eV higher.", "Counting from the valence-band top, the study from r²SCAN's energies, in the same gap, has (+1/−1) at 5.39 eV.", "At a charge of +1, it has 1 O at 1.00 Å. At a charge of −1, it has 1 P at 1.40 Å.", "HSE06 often makes so wide a gap too narrow, by a few tenths of an eV or, in the widest, by over 2 eV, so levels may lie further from one edge or both than is given, and one just inside the true gap may be missed."]}, "run_times": {"this_property": ["Our DFT code, r²SCAN single point (6 atoms, 144 k-points): 3 s on 4 vCPUs (AMD EPYC).", "Our DFT code, HSE06 single point with band energies (6 atoms, 75 k-points, bands at 4 k-points): 16 s on 16 vCPUs (AMD EPYC).", "Our DFT code, r²SCAN single point with band energies (6 atoms, 7×7×7 k-mesh, bands at 4 k-points): 8 s on 4 vCPUs (AMD EPYC).", "Our DFT code, r²SCAN DFPT Γ-point phonons, permittivity and Born charges with their ground state (6 atoms, 144 k-points, further k-points of its own for the field's response): 12 s on 4 vCPUs (AMD EPYC).", "pydefect, finite-size charge corrections, 12 runs: 2 to 3 s each on 4 vCPUs (AMD EPYC), summing to 25 s.", "Its runs, timed or not, include those on the perfect crystal, and the semilocal search for the defect's structures."]}}